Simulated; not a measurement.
{"formula": "CdMn2TiO6", "space_group": "R3", "property": "magnetic ordering temperature, exchange couplings and magnons", "method": {"name": "r²SCAN+U (U = 1.7 eV on Mn and 1.4 eV on Ti) fit to collinear orders' energies, with a classical Monte Carlo", "program": "The DFT code and UppASD 6.0.2", "known_error": "On oxides and fluorides with a U it was mostly too low, and came within a quarter of the measured ordering temperature for 7 of 9 in our first test but only 1 of 11 in a second, where it gave 0.1 to 2 times the measured one, and it was far too high for a ferromagnetic iodide."}, "notes": ["The couplings are from the energies of collinear orders, with the relaxed crystal held. 17 runs were made, in cells of up to 20 atoms. The k-meshes have 48 to 98 points.", "The Curie–Weiss temperature is much rougher than an ordering temperature, and can have the wrong sign where couplings compete.", "A coupling's neighbours are the number of such pairs that an atom of its first site has, on average.", "With a U the couplings and magnons may still be too strong. Classical spins order too low, which can hide that in the temperature.", "An element's sites are numbered as they come in the structure.", "The remaining notes are on the crystal's structure and ground state.", "In our tests on oxides, the gap in r²SCAN with a U missed measured ones by 0.5 eV on average, and was about as often too wide as too narrow.", "r²SCAN+U can choose the wrong magnetic order, or give one to a crystal that really has none."], "caution": "Some of these results are doubtful; see the notes after them.", "structure": {"cell": {"a": 5.144, "c": 14.407}, "sites": [["Cd", "3a", 0, 0, 0], ["Mn", "3a", 0, 0, 0.2126], ["Mn", "3a", 0, 0, 0.7272], ["Ti", "3a", 0, 0, 0.5211], ["O", "9b", 0.0138, 0.6998, 0.1309], ["O", "9b", 0.072, 0.3439, 0.2814]], "relaxed_in": "r²SCAN+U (U = 1.7 eV on Mn and 1.4 eV on Ti)", "starting_structure": "a calculated one from the Alexandria database"}, "values": {"curie_temperature_K": 135, "mean_field_temperature_K": 234, "curie_weiss_temperature_K": 207, "model_keeps_the_order": true, "magnon_bandwidth_meV": 65, "spin_wave_stiffness_meV_Å2": 47, "exchange_stiffness_pJ_per_m": 1.4, "mean_spins_with_what_they_induce_μB": {"Mn1": 3.0, "Mn2": 5.0}, "chief_couplings": [{"pair": "Mn1–Mn2", "distance_Å": 3.69, "neighbours": 3, "J_meV": 1.4}, {"pair": "Mn1–Mn2", "distance_Å": 3.95, "neighbours": 3, "J_meV": 18.8}]}, "ground_state": {"method": "r²SCAN+U", "program": "dft", "energy_above_hull_meV_per_atom": 28, "magnetic_order": "ferromagnetic"}, "notes_on_the_results": {"notes": ["They are fitted to E = −Σ J e·e over pairs of unit vectors, so a positive J favours parallel spins. There are 7 couplings, out to 6.3 Å, which take in those of longer bonds. Of the couplings, 5 are too small to tell from none, and taken as none. The fit misses the energies by 0.88 meV per spin, where those energies span 61 meV per spin. So large a misfit could hide weak couplings that matter, so the results are rough.", "All of one atom's couplings add up to: Mn1 +60.6, Mn2 +60.6 meV.", "In the model this order is stable against every small turn, so no spiral, canting or other order lies lower.", "The magnons are from linear spin-wave theory without anisotropy. Their stiffness is the geometric mean of three principal values that run from 23 to 67 meV Å².", "With the same couplings, quantum spins that all had one S would have mean-field and Curie–Weiss temperatures (S + 1)/S times as large as these classical ones. But the model's moments differ in size, and if the real spins do too, no such factor holds.", "The remaining notes are on the crystal's structure and ground state.", "The gap depends on the magnetic order: on the k-points of the final runs in r²SCAN+U, an order with opposed spins at +2.7 meV per Mn has a gap about 0.4 eV wider than the given order's."]}, "run_times": {"this_property": ["r²SCAN+U single point, 7 runs (spin-polarised): from 21 s (10 atoms, 98 k-points) to 39 s (20 atoms, 49 k-points) on 4 vCPUs (Intel Xeon), summing to 3.8 min.", "r²SCAN+U single point, 10 runs (20 atoms, 48 k-points, spin-polarised): 11 to 29 s each on 16 vCPUs, summing to 3.3 min.", "UppASD, classical Heisenberg Monte Carlo temperature scan with the model's ground state and spin waves (2 spins and 6 couplings per cell, supercells of some thousands of spins): 18 s on 16 vCPUs (AMD EPYC).", "Together these used 73 vCPU-minutes."]}}